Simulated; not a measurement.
{"formula": "Ba2VO3(PO4)", "space_group": "Cm", "property": "refractive index and optical absorption", "method": {"name": "r²SCAN by independent particles, moved to HSE06's gap, without excitons, local fields, phonons or spin–orbit coupling", "program": "dft", "known_error": "In our tests on 54 crystals with direct gaps over 1.2 eV, it missed the refractive index measured below the gap by 3% on average, while Abbe numbers were about a quarter too high, and absorption near the edge was often only half the measured."}, "notes": ["The onsets share the error of HSE06's gap. In our tests on 35 oxides of early transition metals to which it gave over 4 eV, HSE06's gap was always wider than the measured one, mostly an edge of absorption, by 1.0 eV on average.", "Coordinates of k are in the reciprocal axes of the conventional cell.", "The remaining notes are on the crystal's structure and ground state.", "In our tests on thirteen oxides of pentavalent V, the gap in r²SCAN was from 13% narrower than the measured one to 30% wider, and more often wider."], "caution": "The crystal's structure or ground state is in some doubt; see the notes after the results.", "values": {"refractive_index_at_long_wavelengths": 1.75, "electronic_permittivity": 3.06, "refractive_index_at_589_nm": 1.78, "refractive_index_at_589_nm_by_polarisation": {"at 24° from a": 1.75, "at 34° from c": 1.79, "along b": 1.8}, "birefringence_at_long_wavelengths": 0.046, "birefringence_at_589_nm": 0.047, "abbe_number": 35, "onset_of_direct_absorption_at_1_per_μm_eV": 5.06, "onset_above_band_gap_eV": 0.13, "onset_of_direct_absorption_at_10_per_μm_eV": 5.34, "direct_absorption_at_589_nm_per_μm": 0, "efficiency_of_an_ideal_solar_cell_0.5_μm_thick_by_direct_absorption_percent": 0.0}, "structure": {"cell": {"a": 7.762, "b": 10.134, "c": 4.956, "beta": 99.31}, "sites": [["Ba", "4b", 0, 0.2009, 0], ["V", "2a", 0.306, 0, 0.5603], ["P", "2a", 0.7226, 0, 0.4216], ["O", "2a", 0.1748, 0, 0.257], ["O", "2a", 0.5332, 0, 0.5114], ["O", "2a", 0.8559, 0, 0.6836], ["O", "4b", 0.2658, 0.1368, 0.7326], ["O", "4b", 0.2342, 0.3746, 0.2533]], "relaxed_in": "r²SCAN", "starting_structure": "a calculated one from the Open Quantum Materials Database"}, "ground_state": {"method": "r²SCAN", "program": "dft", "energy_above_hull_meV_per_atom": 74, "magnetic_order": "none"}, "notes_on_the_results": {"notes": ["Every transition is moved up by 1.28 eV, which makes the least direct gap 4.97 eV, as in HSE06. The band gap in HSE06 is 4.93 eV, and without phonons nothing is absorbed between the two.", "The transition across r²SCAN's least direct gap, at the zone-boundary point k = (0, 1, 0.5), is weak: its Kane energy 2|p|²/m is 0.03 eV, as a mean over polarisations. No transition at that point up to 3.0 eV higher has a mean Kane energy of 1 eV.", "The polarisations' onsets lie close together: their spread, from where one reaches 1 per μm to where all do, is 0.02 eV.", "Up to 12 eV, the mean ε₂, smoothed by 0.1 eV, has 6 peaks, of which the lowest in energy and the most prominent are 2.8 at 5.6 eV, 1.8 at 6.3 eV, 3.0 at 7.2 eV and 3.1 at 9.5 eV.", "The remaining notes are on the crystal's structure and ground state.", "The crystal's relaxation moved far from the starting structure."]}, "run_times": {"this_property": ["HSE06 single point with band energies (11 atoms, 30 k-points, bands at 5 k-points): 13 s on 16 vCPUs (AMD EPYC).", "r²SCAN single point with independent-particle optics (11 atoms, 96 k-points, 48-point k-mesh for the optics, 94 bands, k·p interpolation between the k-points): 51 s on 4 vCPUs (AMD EPYC).", "r²SCAN single point with independent-particle optics (11 atoms, 96 k-points, 1 k-point for the optics, 37 empty bands): 29 s on 4 vCPUs (AMD EPYC).", "Together these used 8.8 vCPU-minutes."]}}